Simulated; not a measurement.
{"formula": "CuAg2Zn9", "space_group": "P-1", "property": "Bader charges", "method": {"name": "r²SCAN, with Bader's analysis of the density", "program": "our DFT code", "known_error": "In our tests on over 100 crystals, our DFT code's and VASP's mean charges of an element differed by 0.01 e in the median, and by about 0.3 e at most, in perchlorates, where our DFT code's match a calculation with all the electrons."}, "notes": ["Sites are numbered by element in the order of the structure's list, and are given only where an element's atoms differ by 0.05 e or more.", "A Bader charge is not an oxidation state: in a salt it's usually smaller, and in an alloy it also counts how the atoms share the space.", "Our own script averages the atoms' charges, and gives any maximum of the density on a bond between two like atoms of a non-metal or metalloid to those atoms.", "Electrons between the atoms, as in an electride, count as an atom's unless the density has a maximum there."], "values": {"mean_charges_e": {"Cu": -0.18, "Ag": -0.29, "Zn": 0.08}, "charges_of_unlike_sites_e": {"Zn1": 0.05, "Zn2": 0.12, "Zn3": 0.03, "Zn4": 0.16, "Zn5": 0.05}, "mean_basin_volumes_Å3": {"Cu": 13.5, "Ag": 18.5, "Zn": 14.2}}, "structure": {"cell": {"a": 4.362, "b": 6.548, "c": 6.814, "alpha": 96.88, "beta": 104.08, "gamma": 105.43}, "sites": [["Cu", "1a", 0, 0, 0], ["Ag", "2i", 0.3172, 0.4127, 0.2108], ["Zn", "1g", 0, 0.5, 0.5], ["Zn", "2i", 0.0847, 0.2993, 0.7906], ["Zn", "2i", 0.1339, 0.9011, 0.6702], ["Zn", "2i", 0.3938, 0.7877, 0.028], ["Zn", "2i", 0.5151, 0.7984, 0.4648]], "relaxed_in": "r²SCAN", "starting_structure": "a calculated one from the Alexandria database"}, "ground_state": {"method": "r²SCAN", "program": "our DFT code", "energy_above_hull_meV_per_atom": 63, "magnetic_order": "none"}, "run_times": {"this_property": ["Our DFT code, r²SCAN single point with Bader charges (12 atoms, 576 k-points): 74 s on 16 vCPUs (Intel Xeon)."]}}